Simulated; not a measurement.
{"material": "amorphous SiO₂/largely crystalline HfO₂ with an oxide layer of 75% Nb and 25% Be", "family": "dipole layers between amorphous silica and largely crystalline hafnia", "design": {"dopant": "Nb", "codopant": "Be", "share": 25}, "added_cations_1e14_per_cm2": {"Be": 1.81, "Nb": 5.44}, "method": "Learned potentials made this structure. NEP89 quenched the two films, and PET-MAD relaxed them, and then, with every mass set to 25 u, melted the middle of the stack at 5000 K, held it at 3200 K for 4.5 ps, cooled it to 1400 K in 9 ps and then to 100 K, and relaxed it. r²SCAN at 500 eV (PAW, Γ point, dipole correction) then relaxed it for up to 12 steps, towards 0.12 eV/Å. Atoms tagged 0 stayed where the potentials put them, and those tagged 2 moved as one body. The undoped stacks' and crystalline oxides' values were calculated beforehand in the DFT code, with the same PAW files. A threshold shift is the vacuum step of a blank, which is the same stack with a layer of HfO₂, less this stack's.", "check_against_measurements": "This method missed its check: for six elements, differences between mean shifts were 0.32 V off, where 0.25 was allowed and predicting no change gives 0.44. That supports a large change's direction, and not its size. The other quantities are unchecked. No measured shift was compared for Be. No measured shift was compared for Nb.", "limits": "There is no silicon channel, gate metal or fixed charge, and the layer was put at the interface by hand. The potentials have no explicit long-range electrostatics. PET-MAD's energies favour large dipoles more than r²SCAN's do, so it probably exaggerates differences between layers. The slab's free faces can set its gap. The melt's height is fixed by an assumed volume for each oxide, which the added thickness mostly repeats.", "note": "This is one small glass. Its step scatters from glass to glass by 0.6 to 1.2 V, depending on the layer, so only the mean of many is a prediction. A state's shares are as the DFT code divides it among the atoms, and another division would give other shares.", "zero_of_the_shifts": "The blank only adds HfO₂ to HfO₂, which should shift nothing, yet its vacuum step lies 0.26 ± 0.05 V from that of the stack with no layer, for an unknown cause. So the zero of these shifts is unsure by about that much, and those from the blank were mostly more negative than the measured ones. This layer's mean shift is negative from the blank and positive from the stack with no layer, so the calculation doesn't show which way it moves a threshold.", "threshold_shift_of_all_cells_V": {"mean": -0.161, "standard_error": 0.064, "cells": 128, "mean_from_the_stack_with_no_layer": 0.104}, "r2SCAN": {"vacuum_step_hafnia_less_silica_eV": -1.361, "slab_gap_eV": 3.194, "highest_filled_state_shares": {"Si": 0.01, "O": 0.95, "Hf": 0.04, "Nb": 0.0, "Be": 0.0}, "lowest_empty_state_shares": {"Si": 0.0, "O": 0.34, "Hf": 0.09, "Nb": 0.56, "Be": 0.0}, "threshold_shift_V": -0.505, "largest_force_left_eV_per_angstrom": 0.105, "dopants": {"Be": {"effective_coordination_number": 3.33, "oxygen_bond_angstrom": 1.603, "share_of_its_oxygens_on_Si": 0.67, "share_of_its_oxygens_on_Hf": 0.17}, "Nb": {"effective_coordination_number": 4.74, "oxygen_bond_angstrom": 1.921, "share_of_its_oxygens_on_Si": 0.23, "share_of_its_oxygens_on_Hf": 0.73}}, "Si_O_Si_bridges": 42, "oxygens_on_one_Si": 12, "O_O_bonds": 0}, "structure_from_the_learned_potentials": {"cell_angstrom": [10.5, 10.5, 29.0], "elements": "Si O O O O Si O Si O O O O O O O O Si O O O O Si Si O Si Si Si Si O O O O O O O O O Si O O O Si Si O O O Si O Si Si Si Si O O Si O O O O O O O Si Si O O Si Si O Si O O O O O O O Hf O O O O O O Hf Hf Hf Hf Hf Hf Hf O O Hf Hf Hf Hf Hf Hf Hf Hf Hf Hf O O O O O Hf O O O Hf O O Hf O O O O O O O O O O O O O Hf O O Hf O O O O O Hf O O O O O O Nb O O O Nb O O O O Nb Be O O Be O Nb Nb O O O O O Nb O", "tags": "0000011001100101111111111000100010000001101111100111010010010100111111102211121211121211122221211111122122122111212211122212221222112222111221121111111111111111111111111", "positions_angstrom": [[9.438, 1.567, 7.209], [3.667, 6.087, 7.368], [10.252, 8.343, 5.588], [7.912, 2.169, 7.362], [0.241, 3.894, 8.49], [9.788, 9.207, 11.747], [3.927, 5.632, 11.382], [0.986, 3.529, 7.116], [6.335, 0.138, 7.123], [9.719, 4.632, 10.976], [3.991, 1.863, 10.784], [3.45, 8.221, 8.891], [4.907, 9.695, 5.231], [1.363, 2.038, 10.526], [9.073, 8.654, 8.087], [2.438, 3.709, 12.057], [2.364, 5.255, 11.488], [6.535, 1.855, 11.657], [1.805, 6.249, 12.687], [3.908, 5.342, 14.459], [2.674, 8.871, 12.104], [6.269, 7.201, 10.547], [6.79, 2.868, 12.938], [9.19, 6.228, 13.11], [10.443, 5.081, 9.593], [6.342, 1.71, 7.478], [2.511, 9.424, 8.301], [1.383, 8.343, 5.792], [0.179, 8.474, 12.914], [2.467, 2.821, 7.239], [5.47, 8.047, 7.172], [5.261, 2.635, 6.662], [8.143, 3.706, 12.787], [9.355, 0.16, 6.428], [1.267, 4.969, 6.442], [10.402, 2.577, 6.353], [9.43, 6.233, 8.828], [3.481, 10.419, 5.643], [10.253, 1.352, 8.603], [1.723, 10.239, 9.414], [5.392, 6.579, 9.342], [2.72, 5.62, 6.122], [5.337, 4.858, 11.571], [1.467, 5.514, 10.148], [5.96, 1.671, 9.046], [5.701, 8.44, 11.404], [2.6, 2.157, 11.552], [7.583, 8.795, 5.843], [6.082, 9.27, 6.308], [5.515, 2.281, 10.44], [3.242, 10.051, 13.01], [9.051, 7.692, 9.334], [2.229, 6.995, 5.358], [10.241, 0.131, 11.105], [9.071, 9.065, 6.499], [2.196, 9.582, 5.073], [0.064, 4.025, 13.552], [1.453, 8.596, 7.398], [3.56, 4.339, 5.455], [7.574, 7.784, 9.886], [3.37, 10.364, 7.283], [10.022, 8.164, 10.517], [4.518, 7.212, 8.18], [3.714, 2.834, 6.142], [7.45, 1.283, 16.798], [6.506, 5.969, 11.559], [7.726, 1.032, 15.197], [9.399, 4.732, 12.607], [2.533, 1.034, 12.736], [0.581, 0.79, 9.879], [5.54, 3.888, 10.289], [3.457, 1.497, 5.212], [0.222, 9.824, 21.901], [3.726, 2.05, 22.109], [4.156, 5.656, 18.227], [8.694, 0.662, 19.631], [1.774, 0.664, 20.222], [7.225, 0.578, 23.489], [5.519, 3.716, 20.338], [7.22, 9.824, 21.902], [1.673, 8.714, 16.787], [3.715, 2.858, 18.421], [1.994, 3.385, 20.32], [5.472, 6.985, 23.92], [7.338, 4.524, 19.853], [3.724, 0.576, 23.488], [0.071, 2.602, 15.034], [6.981, 10.058, 19.731], [2.61, 7.154, 18.277], [1.973, 8.415, 22.385], [8.973, 3.168, 22.405], [8.971, 4.542, 23.874], [1.974, 1.728, 23.925], [0.041, 10.031, 19.685], [5.473, 8.415, 22.385], [9.078, 2.307, 18.245], [1.842, 1.988, 18.768], [5.54, 2.076, 17.509], [7.348, 8.197, 15.913], [3.727, 4.406, 19.759], [3.652, 9.802, 19.704], [7.222, 5.834, 23.5], [3.722, 5.835, 23.499], [5.458, 8.86, 20.358], [8.972, 6.984, 23.92], [5.471, 9.789, 23.852], [9.125, 5.893, 19.776], [1.971, 4.542, 23.874], [5.474, 3.167, 22.406], [7.1, 10.034, 14.911], [8.794, 8.623, 20.275], [3.988, 8.514, 18.25], [0.222, 5.834, 23.498], [6.71, 6.328, 19.199], [3.721, 4.575, 21.92], [0.224, 0.578, 23.488], [7.18, 3.195, 18.381], [0.172, 0.938, 18.184], [8.574, 6.843, 17.087], [0.222, 4.576, 21.918], [5.472, 4.543, 23.873], [7.223, 4.576, 21.919], [1.923, 8.6, 19.966], [0.223, 2.053, 22.11], [8.976, 9.787, 23.853], [1.972, 6.984, 23.918], [5.488, 0.727, 19.114], [3.723, 7.298, 22.103], [0.222, 7.298, 22.101], [8.973, 8.414, 22.385], [0.594, 6.729, 14.968], [0.388, 3.471, 18.417], [1.975, 3.167, 22.405], [8.974, 1.727, 23.927], [7.222, 7.298, 22.102], [7.225, 2.052, 22.111], [9.41, 3.122, 16.427], [6.788, 2.036, 14.311], [0.391, 4.903, 19.763], [5.476, 1.727, 23.927], [1.974, 9.789, 23.853], [2.786, 6.323, 16.321], [9.051, 3.387, 20.199], [3.718, 9.823, 21.9], [2.194, 5.855, 19.851], [2.828, 0.059, 16.168], [1.57, 1.296, 15.771], [7.19, 8.897, 17.993], [4.865, 10.286, 13.008], [0.059, 7.752, 16.667], [8.259, 9.42, 12.27], [9.228, 8.243, 15.192], [9.241, 1.127, 14.656], [5.977, 6.734, 16.245], [4.658, 5.491, 16.256], [1.61, 7.893, 12.526], [9.917, 8.831, 18.115], [5.533, 3.915, 12.883], [9.911, 7.337, 13.922], [2.945, 9.582, 14.551], [2.014, 5.447, 14.692], [6.462, 9.25, 12.95], [0.607, 6.414, 17.907], [6.493, 7.816, 14.022], [2.886, 0.326, 18.076], [4.483, 0.947, 16.156], [5.336, 3.805, 16.435], [8.208, 7.354, 18.846], [1.692, 3.906, 15.545]]}, "structure_after_r2SCAN": {"cell_angstrom": [10.5, 10.5, 29.0], "elements": "Si O O O O Si O Si O O O O O O O O Si O O O O Si Si O Si Si Si Si O O O O O O O O O Si O O O Si Si O O O Si O Si Si Si Si O O Si O O O O O O O Si Si O O Si Si O Si O O O O O O O Hf O O O O O O Hf Hf Hf Hf Hf Hf Hf O O Hf Hf Hf Hf Hf Hf Hf Hf Hf Hf O O O O O Hf O O O Hf O O Hf O O O O O O O O O O O O O Hf O O Hf O O O O O Hf O O O O O O Nb O O O Nb O O O O Nb Be O O Be O Nb Nb O O O O O Nb O", "tags": "0000011001100101111111111000100010000001101111100111010010010100111111102211121211121211122221211111122122122111212211122212221222112222111221121111111111111111111111111", "positions_angstrom": [[9.438, 1.567, 7.209], [3.667, 6.087, 7.368], [10.252, 8.343, 5.588], [7.912, 2.169, 7.362], [0.241, 3.894, 8.49], [9.678, 9.328, 11.704], [3.749, 5.752, 11.332], [0.986, 3.529, 7.116], [6.335, 0.138, 7.123], [9.603, 4.614, 10.94], [3.913, 2.056, 10.774], [3.45, 8.221, 8.891], [4.907, 9.695, 5.231], [1.334, 2.125, 10.454], [9.073, 8.654, 8.087], [2.263, 3.82, 12.074], [2.2, 5.364, 11.512], [6.422, 2.011, 11.664], [1.539, 6.363, 12.646], [3.332, 5.441, 14.432], [2.461, 8.971, 12.13], [6.224, 7.304, 10.52], [6.575, 3.057, 12.935], [8.935, 6.389, 12.897], [10.385, 5.069, 9.577], [6.342, 1.71, 7.478], [2.511, 9.424, 8.301], [1.383, 8.343, 5.792], [-0.025, 8.597, 12.935], [2.467, 2.821, 7.239], [5.47, 8.047, 7.172], [5.261, 2.635, 6.662], [7.983, 3.826, 12.831], [9.355, 0.16, 6.428], [1.267, 4.969, 6.442], [10.402, 2.577, 6.353], [9.43, 6.233, 8.828], [3.481, 10.419, 5.643], [10.253, 1.352, 8.603], [1.735, 10.263, 9.412], [5.408, 6.586, 9.326], [2.72, 5.62, 6.122], [5.173, 5.02, 11.518], [1.356, 5.57, 10.136], [5.925, 1.751, 9.048], [5.633, 8.649, 11.181], [2.509, 2.291, 11.537], [7.583, 8.795, 5.843], [6.082, 9.27, 6.308], [5.442, 2.426, 10.408], [3.073, 10.175, 12.976], [9.062, 7.697, 9.337], [2.229, 6.995, 5.358], [10.232, 0.225, 11.097], [9.071, 9.065, 6.499], [2.196, 9.582, 5.073], [-0.127, 4.26, 13.558], [1.453, 8.596, 7.398], [3.56, 4.339, 5.455], [7.6, 7.75, 9.919], [3.37, 10.364, 7.283], [10.004, 8.256, 10.508], [4.518, 7.212, 8.18], [3.714, 2.834, 6.142], [6.959, 1.552, 16.795], [6.319, 6.145, 11.626], [7.295, 1.249, 15.218], [9.198, 4.873, 12.524], [2.382, 1.158, 12.694], [0.599, 0.827, 9.866], [5.493, 4.038, 10.26], [3.457, 1.497, 5.212], [-0.397, 10.272, 21.758], [3.107, 2.498, 21.966], [3.631, 6.123, 18.152], [8.111, 1.04, 19.484], [1.174, 1.084, 20.094], [6.606, 1.026, 23.347], [4.924, 4.126, 20.195], [6.602, 10.272, 21.76], [1.098, 8.984, 16.604], [3.132, 3.292, 18.289], [1.393, 3.821, 20.178], [4.854, 7.433, 23.778], [6.744, 4.923, 19.714], [3.105, 1.024, 23.346], [-0.342, 2.717, 14.985], [6.382, 10.436, 19.572], [2.03, 7.547, 18.137], [1.354, 8.863, 22.243], [8.355, 3.616, 22.262], [8.352, 4.99, 23.732], [1.355, 2.176, 23.782], [-0.549, 10.428, 19.516], [4.854, 8.863, 22.242], [8.479, 2.67, 18.121], [1.244, 2.418, 18.642], [4.955, 2.451, 17.42], [6.835, 8.452, 15.766], [3.141, 4.83, 19.627], [3.046, 10.246, 19.548], [6.603, 6.282, 23.357], [3.104, 6.283, 23.356], [4.826, 9.257, 20.186], [8.353, 7.432, 23.778], [4.853, 10.237, 23.71], [8.539, 6.305, 19.688], [1.352, 4.99, 23.731], [4.855, 3.614, 22.263], [6.657, 10.276, 14.846], [8.187, 9.039, 20.135], [3.318, 9.04, 17.949], [-0.396, 6.282, 23.356], [6.141, 6.732, 19.05], [3.102, 5.022, 21.777], [-0.395, 1.026, 23.346], [6.616, 3.586, 18.245], [-0.395, 1.315, 18.026], [8.014, 7.155, 16.961], [-0.397, 5.024, 21.776], [4.854, 4.991, 23.731], [6.604, 5.024, 21.776], [1.354, 9.009, 19.802], [-0.396, 2.501, 21.967], [8.357, 10.235, 23.711], [1.353, 7.432, 23.776], [4.889, 1.141, 19.042], [3.104, 7.746, 21.961], [-0.397, 7.746, 21.959], [8.354, 8.861, 22.243], [0.068, 6.823, 14.937], [-0.248, 3.864, 18.312], [1.356, 3.615, 22.262], [8.355, 2.175, 23.784], [6.604, 7.745, 21.96], [6.606, 2.5, 21.968], [8.923, 3.349, 16.254], [6.43, 2.296, 14.328], [-0.19, 5.322, 19.621], [4.857, 2.175, 23.785], [1.355, 10.237, 23.711], [2.193, 6.522, 16.252], [8.434, 3.797, 20.086], [3.099, 10.271, 21.758], [1.618, 6.278, 19.73], [2.432, 0.19, 16.132], [1.138, 1.311, 15.523], [6.622, 9.243, 17.856], [4.674, 10.447, 12.801], [-0.514, 8.015, 16.517], [8.137, 9.594, 12.15], [8.758, 8.433, 15.01], [8.819, 1.24, 14.685], [5.315, 7.175, 16.026], [4.087, 5.836, 16.176], [1.392, 7.988, 12.526], [9.366, 9.143, 17.973], [5.322, 4.09, 12.837], [9.554, 7.485, 13.808], [2.894, 9.75, 14.541], [1.44, 5.485, 14.676], [6.298, 9.48, 12.756], [0.029, 6.731, 17.831], [6.262, 8.032, 13.794], [2.307, 0.817, 17.968], [4.03, 1.225, 16.127], [4.845, 4.196, 16.382], [7.655, 7.743, 18.726], [1.204, 4.004, 15.698]]}, "run_times": ["melt and quench of 2 cells with the learned potential PET-MAD, 64 runs (169 atoms): 3,645 to 6,798 s each on 4 vCPUs (AMD EPYC).", "r²SCAN relaxation, 128 runs (169 atoms): 113 to 1,267 s each on 16 vCPUs (AMD EPYC, Intel Xeon).", "HSE06 single point, 4 runs (169 atoms): 490 to 841 s each on 16 vCPUs (AMD EPYC, Intel Xeon)."]}